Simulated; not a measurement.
{"formula": "La12Fe6Sb", "space_group": "Im-3", "property": "altermagnetism and spin splitting", "method": {"name": "r²SCAN", "program": "dft", "known_error": "Its classing of a given order agreed with a second analysis for all 137 antiferromagnets in our tests, so it is as sure as the calculated order and structure."}, "notes": ["In the calculated order, spins are parallel out to 2.20 Å, and opposed in 1/3 of the Fe–Fe pairs at 4.21 Å. The real crystal's pattern can be another.", "The values leave out spin–orbit coupling.", "The remaining notes are on the crystal's structure and ground state.", "r²SCAN puts the magnetic metals Cr, Fe and Co too low in energy beside many of their compounds, so one that has been made can seem unstable, most of all where that element is among its competing phases.", "A non-collinear magnetic order, of which none was calculated, may be lower.", "r²SCAN can give a metal moments that are too large, or that the real one lacks, and can choose the wrong order."], "caution": "The crystal's structure or ground state is in some doubt; see the notes after the results.", "structure": {"cell": {"a": 10.323}, "sites": [["La", "24g", 0, 0.1961, 0.3014], ["Fe", "12e", 0.1063, 0, 0.5], ["Sb", "2a", 0, 0, 0]], "relaxed_in": "r²SCAN", "starting_structure": "a guess, made by putting other elements into a known structure and scaling its cell"}, "values": {"is_altermagnet": false, "largest_spin_moment_within_a_sphere_μB": 2.32}, "ground_state": {"method": "r²SCAN", "program": "dft", "energy_above_hull_meV_per_atom": 177, "magnetic_order": "antiferromagnetic", "kind_of_order_is_decided_in_this_method": false}, "notes_on_the_results": {"notes": ["It isn't an altermagnet, since a translation takes one spin's atoms to the other's, which makes the two spins' bands the same at every k-point. None of the orders that were searched is one.", "The remaining notes are on the crystal's structure and ground state.", "The magnetic order is undecided, since the lowest states are too close to rank with confidence.", "In its magnetic order, a distortion strains the crystal by up to 0.8% and shifts atoms by up to 0.04 Å, which is averaged out in the structure that is given."]}}